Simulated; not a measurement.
{"formula": "Ca2AlVO6", "space_group": "P2_1/c", "property": "Bader charges", "method": {"name": "r²SCAN, with Bader's analysis of the density", "program": "our DFT code", "known_error": "In our tests on over 100 crystals, our DFT code's and VASP's mean charges of an element differed by 0.01 e in the median, and by about 0.3 e at most, in perchlorates, where our DFT code's match a calculation with all the electrons."}, "notes": ["A Bader charge is not an oxidation state: in a salt it's usually smaller, and in an alloy it also counts how the atoms share the space.", "Our own script averages the atoms' charges, and gives any maximum of the density on a bond between two like atoms of a non-metal or metalloid to those atoms.", "The remaining notes are on the crystal's structure and ground state.", "The gap in r²SCAN is typically 20 to 30% too narrow, by our tests."], "structure": {"cell": {"a": 5.248, "b": 5.266, "c": 9.087, "beta": 125.24}, "sites": [["Ca", "4e", 0.2545, 0.0274, 0.7496], ["Al", "2a", 0, 0, 0], ["V", "2d", 0.5, 0, 0.5], ["O", "4e", 0.1936, 0.0086, 0.2516], ["O", "4e", 0.2515, 0.7184, 0.03], ["O", "4e", 0.3123, 0.2211, 0.0303]], "relaxed_in": "r²SCAN", "starting_structure": "a calculated one from the Alexandria database"}, "values": {"mean_charges_e": {"Ca": 1.61, "Al": 2.6, "V": 2.39, "O": -1.37}, "mean_basin_volumes_Å3": {"Ca": 10.9, "Al": 3.1, "V": 6.0, "O": 11.9}}, "ground_state": {"method": "r²SCAN", "program": "our DFT code", "energy_above_hull_meV_per_atom": 46, "magnetic_order": "none"}, "run_times": {"this_property": ["Our DFT code, r²SCAN single point with Bader charges (20 atoms, 200 k-points): 10 s on 16 vCPUs (AMD EPYC)."]}}